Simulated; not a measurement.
{"formula": "LaBi2O4I", "space_group": "P4/mmm", "property": "refractive index and optical absorption", "method": {"name": "r²SCAN with spin–orbit coupling, by independent particles, with the shift that would give HSE06's gap without the coupling, and without excitons, local fields or phonons", "program": "dft", "known_error": "In our tests it missed 15 measured gaps of compounds of Tl, Pb or Bi by 0.4 eV on average, mostly too low, and eight refractive indices were 4% too high."}, "notes": ["Each transition is smeared by 0.1 eV, which limits how well an onset is placed.", "r²SCAN misplaces the f levels of La, so the transitions from or to them are unreliable.", "The remaining notes are on the crystal's structure and ground state.", "The gap in r²SCAN is typically 20 to 30% too narrow, by our tests.", "With spin–orbit coupling a gap in r²SCAN is usually too narrow, so it needn't be nearer the real one than the gap without."], "caution": "Some of these results are doubtful; see the notes after them.", "values": {"refractive_index_at_long_wavelengths": 2.51, "electronic_permittivity": 6.32, "refractive_index_at_589_nm": 2.8, "refractive_index_at_589_nm_by_polarisation": {"across c": 2.91, "along c": 2.57}, "birefringence_at_long_wavelengths": 0.215, "birefringence_at_589_nm": 0.343, "abbe_number": null, "onset_of_direct_absorption_at_1_per_μm_eV": 1.87, "onset_above_band_gap_eV": 0.26, "onset_of_direct_absorption_at_10_per_μm_eV": 2.93, "direct_absorption_at_589_nm_per_μm": 2.8, "efficiency_of_an_ideal_solar_cell_0.5_μm_thick_by_direct_absorption_percent": 20.9}, "structure": {"cell": {"a": 4.008, "c": 9.791}, "sites": [["La", "1a", 0, 0, 0], ["Bi", "2h", 0.5, 0.5, 0.2607], ["O", "4i", 0, 0.5, 0.1539], ["I", "1b", 0, 0, 0.5]], "relaxed_in": "r²SCAN", "starting_structure": "a measured one from the Crystallography Open Database"}, "ground_state": {"method": "r²SCAN", "program": "dft", "energy_above_hull_meV_per_atom": 0, "magnetic_order": "none"}, "notes_on_the_results": {"notes": ["Every transition is moved up by 0.43 eV, which without the coupling would make the least direct gap 2.43 eV, as in HSE06. The coupling narrows r²SCAN's least direct gap by 0.62 eV, to 1.37 eV, which the shift makes 1.81 eV. It narrows r²SCAN's band gap by 0.39 eV, and the same change turns the 1.99 eV in HSE06 into 1.60 eV.", "Some polarisation reaches 1 per μm at 1.83 eV, and at 2.48 eV all of them do, a spread of 0.65 eV. By axis, it is first reached at 1.83 eV across c and 2.48 eV along c.", "Up to 9 eV, the mean ε₂, smoothed, has peaks of 6.9 at 5.0 eV and 7.1 at 6.5 eV.", "Light of 589 nm lies above the direct gap, so the index there is the real part of a complex one, which we haven't tested and which can change fast with the wavelength. The mean index rises by 0.1212 from 656 to 486 nm, for an Abbe number of 14.8, which doesn't count, since the crystal absorbs at or near those wavelengths.", "Sunlight (AM1.5G) offers 25.4 mA/cm² above the band gap of 1.60 eV, of which a film 500 nm thick on a mirror, with no reflection at its front, absorbs 17.6 by direct transitions. With only the radiative loss of a perfect absorber with that gap, a film's efficiency would be 20.9%.", "Without the coupling, by the same functional and shift, absorption would reach 1 per μm at 2.45 eV, which is 0.46 eV above its band gap of 1.99 eV; the spread between polarisations would be 0.60 eV; the index at 589 nm would be 2.60; a film's efficiency would be 10.2%."]}, "run_times": {"this_property": ["r²SCAN single point, 2 runs (8 atoms): 4 s (64 k-points) and 6 s (256 k-points) on 4 vCPUs (AMD EPYC).", "HSE06 single point (8 atoms, 64 k-points): 13 s on 16 vCPUs (AMD EPYC).", "r²SCAN+SOC single point with band energies (8 atoms, 64 k-points, with a search for the band edges over many further k-points): 8 s on 16 vCPUs (AMD EPYC).", "r²SCAN+SOC single point with independent-particle optics (8 atoms, 147 k-points, 18,375-point k-mesh for the optics, 86 empty bands): 17 min on 32 vCPUs (AMD EPYC).", "r²SCAN single point with independent-particle optics (8 atoms, 147 k-points, 18,375-point k-mesh for the optics, 43 empty bands): 2.3 min on 16 vCPUs (AMD EPYC).", "r²SCAN single point with independent-particle optics (8 atoms, 100 k-points, 43 empty bands): 64 s on 4 vCPUs (AMD EPYC).", "Together these used 9.7 vCPU-hours."]}}